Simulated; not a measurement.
{"material": "amorphous Hf₄₀Ta₂₃Te₃₇ oxide", "nominal_atomic_percent": {"Hf": 12.84, "O": 67.9, "Ta": 7.38, "Te": 11.88}, "how_its_cells_were_made": "The learned potential PET-MAD-S 1.6 cooled 6 melts of about 102 atoms (starting temperature 4200 to 4500 K) at 93 to 98 K/ps, with its pressure corrected to DFT's, to 45% of their starting temperature, and then to 300 K in a few ps. VASP, in r²SCAN+rVV10 without spin, then relaxed each glass's atoms and volume at 0 K. Springs kept the hot anions from pairing. So fast a quench leaves more disorder than a real glass has, and the composition may really crystallise or unmix.", "cell": "Number 4 of 6. One cell's values scatter about the glass's.", "atoms_in_the_cell": {"Hf": 13, "O": 70, "Ta": 8, "Te": 12}, "structure": {"method": "A learned potential's quench, last relaxed in r²SCAN+rVV10 by our DFT code.", "cubic_cell_side_angstrom": 11.365, "positions_angstrom": {"Hf": [[4.67, 0.94, 0.75], [2.03, 2.55, 7.81], [10.64, 0.89, 8.09], [9.79, 10.18, 10.57], [2.79, 5.56, 8.69], [1.31, 7.58, 10.94], [7.99, 9.04, 5.09], [1.55, 10.24, 9.19], [6.43, 2.47, 3.05], [11.0, 5.45, 6.82], [9.49, 7.52, 2.14], [6.94, 11.0, 8.74], [5.63, 6.37, 1.86]], "O": [[6.12, 2.4, 0.78], [2.75, 3.28, 5.95], [5.54, 1.07, 9.72], [8.24, 7.14, 3.96], [7.37, 7.55, 1.47], [4.69, 1.42, 2.7], [2.46, 7.9, 1.24], [3.97, 5.37, 1.44], [8.98, 11.25, 8.99], [1.25, 2.65, 9.85], [7.57, 9.74, 10.34], [3.64, 3.46, 8.84], [6.29, 3.62, 9.9], [3.22, 10.69, 1.56], [1.07, 9.53, 2.93], [11.33, 0.18, 10.03], [6.01, 4.11, 7.48], [11.03, 7.37, 7.01], [5.25, 10.48, 0.18], [1.41, 0.68, 8.02], [9.9, 9.38, 5.58], [0.16, 9.09, 10.28], [7.34, 10.41, 6.83], [6.54, 4.48, 2.31], [4.08, 1.6, 7.15], [9.52, 1.0, 6.34], [11.25, 10.04, 7.77], [5.37, 6.49, 3.92], [9.25, 8.35, 0.14], [6.48, 5.57, 0.04], [9.63, 11.12, 0.89], [4.68, 8.29, 2.27], [5.05, 3.26, 4.52], [0.18, 2.39, 6.71], [8.9, 9.36, 2.95], [6.86, 1.49, 7.61], [0.95, 2.52, 3.93], [2.6, 0.17, 10.36], [3.15, 2.17, 0.37], [1.42, 5.56, 2.5], [8.74, 4.21, 10.72], [1.97, 5.49, 10.98], [5.39, 7.84, 11.29], [4.47, 8.2, 6.22], [0.9, 11.33, 5.11], [10.07, 1.07, 3.46], [9.42, 5.16, 5.6], [9.78, 5.13, 8.43], [7.59, 7.31, 6.41], [7.22, 0.65, 2.3], [1.15, 4.48, 8.01], [6.14, 9.15, 4.39], [9.95, 2.49, 9.09], [7.74, 2.42, 4.64], [2.81, 8.99, 10.44], [5.74, 0.79, 5.19], [2.65, 9.54, 7.66], [2.63, 7.39, 4.14], [8.5, 2.95, 1.79], [4.73, 6.02, 9.17], [0.93, 5.27, 5.3], [11.35, 7.39, 1.17], [11.15, 3.5, 0.99], [3.24, 5.82, 6.75], [9.31, 5.5, 1.87], [5.33, 9.71, 8.56], [10.94, 7.42, 3.65], [8.09, 11.02, 4.52], [1.65, 7.07, 9.03], [3.47, 9.99, 4.27]], "Ta": [[4.56, 8.18, 4.24], [7.22, 3.89, 0.47], [4.06, 9.1, 0.54], [7.64, 0.95, 5.82], [11.28, 1.51, 4.96], [8.85, 11.25, 2.63], [1.23, 7.53, 2.82], [5.29, 2.46, 8.47]], "Te": [[10.07, 3.86, 2.44], [1.42, 1.38, 11.21], [10.44, 4.11, 9.87], [2.77, 5.03, 5.12], [2.33, 4.52, 1.22], [4.1, 1.74, 5.06], [4.35, 9.91, 6.97], [2.24, 10.95, 3.24], [0.21, 9.0, 6.21], [7.7, 5.84, 5.23], [6.41, 5.31, 8.92], [7.4, 7.89, 10.92]]}}, "density": {"method": "The volume that VASP's r²SCAN+rVV10 gave after the learned potential's quench.", "known_error": "It was 4% from the measured density (root mean square) in 45 oxide glasses and dense films.", "g_per_cm3": 7.26}, "thermal_conductivity": {"method": "Calculated by the harmonic theory of Allen and Feldman, in r²SCAN+rVV10 without spin, by our plane-wave PAW DFT code. That relaxed the cell's atoms again at its volume, to 0.003 eV/Å, and found its force constants by perturbation theory, at 500 eV and Γ. They were interpolated to 4×4×4 wavevectors, with the long-ranged forces of the Born charges. A mode's diffusivity sums its couplings to the others by the heat flux, and we gave that sum's delta function a Gaussian's standard deviation of 1 meV, which is four spacings of the lower half of the modes. The modes have Bose–Einstein statistics, and the structure is frozen at every temperature. Anharmonicity, the long free paths of sound waves, any electrons' heat and a film's interfaces are left out.", "known_error": "It usually reads low, and it failed its check on films. For about 55 bulk oxide glasses at room temperature, it gave a median 0.8 of the measured value, and 0.65 to 1.1 for eight in ten. About a quarter of those were measured as diffusivities, which we multiplied by our own heat capacities. For 19 oxide and nitride films the median was 0.8 too, but that range was 0.5 to 1.6, and it predicted the changes between one laboratory's films no better than assuming none. In–Zn and In–Ga–Zn oxides read 0.45 to 0.75, and no oxide of Hf or Zr could be checked. Other temperatures are nearly unchecked, and the cold values can be much lower still, as Si₃N₄'s was at 100 K.", "at_300_k_w_per_m_k": 0.587, "along_x_y_and_z_at_300_k_w_per_m_k": [0.63, 0.542, 0.589], "by_temperature_w_per_m_k": {"100 K": 0.313, "150 K": 0.413, "200 K": 0.489, "250 K": 0.545, "300 K": 0.587, "400 K": 0.642, "500 K": 0.674, "600 K": 0.694}}, "dielectric_response": {"method": "Perturbation theory in r²SCAN+rVV10 by our DFT code, on a shifted 2×2×2 mesh, with the ions' part from the harmonic modes at Γ. One soft mode can dominate that part in a cell.", "known_error": "These weren't themselves checked against measurements. In 356 oxide cells both constants were a median 2% above those of a method in VASP, whose static constant erred by about 25% against measured oxides. That one was 1.6 to 1.8 times too high for five of nine films with much La or Zr, and only 0.4 to 0.6 of the four highest measured constants, those of Nb₂O₅, SrTa₂O₆, LaLuO₃ and a bismuth borate.", "electronic_dielectric_constant": 4.24, "static_dielectric_constant": 16.9, "mean_born_charges_e": {"Hf": 5.2, "O": -2.34, "Ta": 5.9, "Te": 4.06}}, "run_times": ["r²SCAN+rVV10 relaxation, perturbation theory with a field and Allen–Feldman sums in our DFT code (103 atoms): 853 s on 16 vCPUs (AMD EPYC)."]}